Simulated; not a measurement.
{"formula": "KCoNpCl6", "space_group": "P312", "property": "effective masses", "method": {"name": "r²SCAN+U+rVV10 without spin–orbit coupling or phonons, as the bare bands' conductivity masses, averaged over each edge's carriers at 300 K", "program": "The DFT code and BoltzTraP2 26.3.1"}, "notes": ["A carrier's mass is the harmonic mean over directions.", "The distance to the next band is the least at one k-point, among the states within 0.1 eV of the edge.", "The masses are averaged over magnetic domains.", "The moments are held in their order, which a real crystal may have lost at 300 K. Another order, even of nearly the same energy, can halve or double a heavy mass.", "Values are capped at 50 mₑ. A heavier mass is only rough, and the interpolation's noise can make it far too light.", "These masses can depend strongly on the U, and with the same U two codes differed by a quarter in one of our tests. Real carriers in such a crystal may hop as small polarons, which are left out.", "In reality an actinide's 5f bands are much changed by spin–orbit coupling and by correlation, which are left out, so the figures for any edge that is made of them are only a rough guide.", "The remaining notes are on the crystal's structure and ground state.", "A partly filled 5f shell has several states in r²SCAN, and a calculation can end in one that is up to 0.1 eV per atom above the lowest, with another gap and another ranking of the magnetic orders.", "The ground state's moments on neptunium are the spins alone, without the orbital moments that spin–orbit coupling brings. The real moments on neptunium, and their order, may be quite different, or they may vanish.", "r²SCAN puts the filled 5f levels of neptunium too high and the empty ones too low, so the real gap may be much wider than r²SCAN's, as it was by 1.5 to 2 eV in our tests of three dioxides.", "With spin–orbit coupling a gap in r²SCAN+U+rVV10 is usually too narrow, so it needn't be nearer the real one than the gap without.", "r²SCAN+U+rVV10 can choose the wrong magnetic order, or give one to a crystal that really has none."], "caution": "Some of these results are doubtful; see the notes after them.", "structure": {"cell": {"a": 6.826, "c": 6.469}, "sites": [["K", "1a", 0, 0, 0], ["Co", "1d", "1/3", "2/3", 0.5], ["Np", "1f", "2/3", "1/3", 0.5], ["Cl", "6l", 0.0316, 0.3788, 0.7198]], "relaxed_in": "r²SCAN+U+rVV10 (U = 2.3 eV on Co)", "starting_structure": "a calculated one from the Alexandria database"}, "values": {"electron_mass_mₑ": "over 50", "electron_masses_by_direction_mₑ": {"in the ab plane": "over 50", "along c": 26}, "electron_density_of_states_mass_mₑ": 15, "effective_density_of_conduction_states_at_300_K_per_cm3": 1.4e+21, "distance_to_the_next_conduction_band_of_its_spin_eV": 0.54, "hole_mass_mₑ": 34, "hole_masses_by_direction_mₑ": {"in the ab plane": 27, "along c": "over 50"}, "hole_density_of_states_mass_mₑ": 13, "effective_density_of_valence_states_at_300_K_per_cm3": 1.2e+21, "distance_to_the_next_valence_band_of_its_spin_eV": 0.05}, "ground_state": {"method": "r²SCAN+U+rVV10", "program": "dft", "energy_above_hull_meV_per_atom": 81, "magnetic_order": "antiferromagnetic", "kind_of_order_is_decided_in_this_method": false}, "notes_on_the_results": {"notes": ["Spin–orbit coupling, which is left out, takes much of r²SCAN+U+rVV10's gap, so the real masses may be far from these, and even several times lighter.", "Electrons: 170 mₑ in the ab plane and 26.3 along c, with a harmonic mean of 60. Their density-of-states mass, with all bands and valleys, is 14.8 mₑ. At the edge's own wavevector, the next band of its spin lies 0.71 eV higher. Among the states within 0.1 eV of the edge, that vertical distance falls to about 0.54 eV.", "Holes: 27.0 mₑ in the ab plane and 77 along c, with a harmonic mean of 34.4. Their density-of-states mass, with all bands and valleys, is 12.9 mₑ. At the edge's own wavevector, the next band of its spin lies 0.13 eV lower. Among the states within 0.1 eV of the edge, that vertical distance falls to about 0.05 eV.", "The gap of these bands, 1.16 eV, is well under HSE06's, 2.71, so their edges may be other states than the real ones, or have other shapes.", "The magnetic cell is twice as large as the crystal's primitive cell. That folds the bands, so the next band can be the same one, brought from another wavevector.", "The remaining notes are on the crystal's structure and ground state.", "The magnetic order is undecided, since the states that were compared may fill their orbitals differently.", "Relaxing the crystal in its magnetic order failed or led to another order, so its structure is not its own minimum."], "on_the_method": {"known_error": "We have no test on magnets or on bands as narrow as its electrons' and holes', whose masses depend strongly on the functional and the U, and whose real carriers often hop as small polarons."}}, "run_times": {"this_property": ["r²SCAN+U+rVV10 single point with band energies, 4 runs (18 atoms, 72 k-points, spin-polarised): from 2.5 min (bands at 28 k-points) to 6.2 min (bands at 320 k-points) on 16 vCPUs, summing to 19 min.", "BoltzTraP2, band interpolation and Boltzmann transport (18 atoms, 10 bands, 38 irreducible k-points): 5 s on 4 vCPUs (AMD EPYC).", "Together these used 5.0 vCPU-hours."]}}